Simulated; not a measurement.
{"formula": "Sr2MgPt4Sn3", "space_group": "P-4m2", "property": "electric field gradients and quadrupole couplings", "method": {"name": "r²SCAN", "program": "dft", "known_error": "These runs use's own PAW data, which differ from the ground state's."}, "notes": ["The gradients are for atoms at rest. Vzz is the tensor's principal value of largest size. A coupling is the size of eQVzz/h, for the isotope's tabulated quadrupole moment Q (Stone, IAEA, INDC(NDS)-0833, 2021). A site's number counts its element's sites in the structure's order.", "Spin–orbit coupling is left out, which can move the gradients at and beside Pt and Sn. In our tests it moved some heavy elements' by next to nothing, and Bi's in Bi₂Se₃ by over half."], "caution": "Some of these results are doubtful; see the notes after them.", "structure": {"cell": {"a": 4.592, "c": 10.83}, "sites": [["Sr", "2g", 0, 0.5, 0.2566], ["Mg", "1a", 0, 0, 0], ["Pt", "1c", 0.5, 0.5, 0.5], ["Pt", "1d", 0, 0, 0.5], ["Pt", "2g", 0, 0.5, 0.8699], ["Sn", "1b", 0.5, 0.5, 0], ["Sn", "2g", 0, 0.5, 0.6262]], "relaxed_in": "r²SCAN", "starting_structure": "a calculated one from the Alexandria database"}, "values": {"sites": {"Sr": {"Vzz_1e21_V_per_m2": 1.25, "asymmetry": 0.65, "isotope": "87Sr", "quadrupole_coupling_size_MHz": 9.23, "highest_NQR_line_MHz": 1.48}, "Mg": {"Vzz_1e21_V_per_m2": 0.97, "asymmetry": 0.0, "isotope": "25Mg", "quadrupole_coupling_size_MHz": 4.66, "highest_NQR_line_MHz": 1.4}, "Pt1": {"Vzz_1e21_V_per_m2": 6.44, "asymmetry": 0.0, "Vzz_axis": "along c"}, "Pt2": {"Vzz_1e21_V_per_m2": 4.91, "asymmetry": 0.0, "Vzz_axis": "along c"}, "Pt3": {"Vzz_1e21_V_per_m2": 21.7, "asymmetry": 0.29, "Vzz_axis": "at right angles to c"}, "Sn1": {"Vzz_1e21_V_per_m2": -2.11, "asymmetry": 0.0}, "Sn2": {"Vzz_1e21_V_per_m2": -3.03, "asymmetry": 0.15}}}, "ground_state": {"method": "r²SCAN", "program": "dft", "energy_above_hull_meV_per_atom": 26, "magnetic_order": "none"}, "notes_on_the_results": {"notes": ["At Pt1, a coarser mesh of k-points changes the gradient by 5%.", "By Löwdin's projections in the DFT code, Pt1's d orbitals hold 9.13 electrons, and dxy + dx²−y² − (dxz + dyz)/2 − dz² is −0.03, with z along the axis of Vzz; Pt2's d orbitals hold 9.13 electrons, and dxy + dx²−y² − (dxz + dyz)/2 − dz² is −0.02, with z along the axis of Vzz; Pt3's d orbitals hold 9.24 electrons, and dxy + dx²−y² − (dxz + dyz)/2 − dz² is −0.10, with z along the axis of Vzz. These counts move charge from anions to cations, so they compare only between sites with like neighbours, and to about 0.03 electron. A positive imbalance makes Vzz more positive, but uneven p orbitals, which aren't counted, often outweigh it.", "The gradient at Pt1, Pt2 and Pt3 is what is left of large parts that cancel.", "At Sr, Mg, Sn1 and Sn2, a coarser mesh of k-points may change the gradient by up to a quarter, or by 0.04 × 10²¹ V/m² where it is small.", "We haven't compared a gradient at Pt1, Pt2 and Pt3 with measurement, so the known error doesn't cover it."]}, "run_times": {"this_property": ["r²SCAN single point with electric field gradients (10 atoms, 1,690 k-points): 2.0 min on 4 vCPUs (Intel Xeon).", "r²SCAN single point with electric field gradients on a coarser k-mesh as a check (10 atoms, 784 k-points): 87 s on 4 vCPUs (Intel Xeon).", "r²SCAN single point (10 atoms, 384 k-points): 42 s on 4 vCPUs (AMD EPYC).", "Together these used 17 vCPU-minutes."]}}